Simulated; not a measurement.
{"formula": "BaAg2GeSe4", "space_group": "I222", "property": "shifts of the vibrations at Γ with pressure", "method": {"name": "harmonic modes at Γ, from force constants by displacements in r²SCAN+rVV10, in cells with 1% less and more volume, with the shape and atoms relaxed", "program": "The DFT code, with our own scripts for the modes and their slopes", "known_error": "In our tests on 14 insulators without moments, half of 62 measured slopes, all under 10 cm⁻¹ per GPa, were met within 0.4, and nine in ten within 1.1."}, "notes": ["A Grüneisen parameter is −d ln ν/d ln V, and a slope is that times the frequency over the bulk modulus, both at zero pressure and 0 K.", "Under 50 cm⁻¹ neither a Grüneisen parameter nor a slope counts as a value, since a small error in the forces can change them much.", "In our tests, two codes' Grüneisen parameters differed by up to 0.15 for lines above 170 cm⁻¹, and mostly by up to 0.4 for those from 90 to 150, and none under 90 was compared. For a line near 90 cm⁻¹ that pressure softens fast, they were −5.9 and −4.4.", "Polar modes are taken at their transverse frequencies.", "The remaining notes are on the crystal's structure and ground state.", "r²SCAN+rVV10 puts Cu's and Ag's filled d levels too high, so such a compound's gap is typically 0.6 to 1.1 eV too narrow, and can close."], "values": {"highest_mode_slope_cm-1_per_GPa": 5.2, "highest_mode_gruneisen_parameter": 0.7, "least_gruneisen_parameter_of_modes_from_50_cm-1": -0.8, "modes": [{"frequency_cm-1": 34, "symmetry": "B3", "allowed_in": "Raman and infrared", "gruneisen_parameter": null, "slope_cm-1_per_GPa": null, "kinetic_energy_and_motion": "Ba 40%, Se 35%, Ag 25%"}, {"frequency_cm-1": 41, "symmetry": "B2", "allowed_in": "Raman and infrared", "gruneisen_parameter": null, "slope_cm-1_per_GPa": null, "kinetic_energy_and_motion": "Ag 44%, Se 31%, Ba 23%"}, {"frequency_cm-1": 44, "symmetry": "B1", "allowed_in": "Raman and infrared", "gruneisen_parameter": null, "slope_cm-1_per_GPa": null, "kinetic_energy_and_motion": "Ag 69%, Se 15%"}, {"frequency_cm-1": 52, "symmetry": "B3", "allowed_in": "Raman and infrared", "gruneisen_parameter": 4.5, "slope_cm-1_per_GPa": 6.3, "kinetic_energy_and_motion": "Ag 78%"}, {"frequency_cm-1": 55, "symmetry": "A", "allowed_in": "Raman", "gruneisen_parameter": -0.8, "slope_cm-1_per_GPa": -1.1, "kinetic_energy_and_motion": "Ag 100%"}, {"frequency_cm-1": 66, "symmetry": "B2", "allowed_in": "Raman and infrared", "gruneisen_parameter": 4.9, "slope_cm-1_per_GPa": 8.7, "kinetic_energy_and_motion": "Ag 48%, Se 31%, Ba 16%"}, {"frequency_cm-1": 86, "symmetry": "B2", "allowed_in": "Raman and infrared", "gruneisen_parameter": 0.2, "slope_cm-1_per_GPa": 0.4, "kinetic_energy_and_motion": "Se 36%, Ag 34%, Ge 20%"}, {"frequency_cm-1": 94, "symmetry": "B1", "allowed_in": "Raman and infrared", "gruneisen_parameter": 1.6, "slope_cm-1_per_GPa": 4.0, "kinetic_energy_and_motion": "Ba 52%, Se 30%, Ge 16%"}, {"frequency_cm-1": 108, "symmetry": "B3", "allowed_in": "Raman and infrared", "gruneisen_parameter": 2.5, "slope_cm-1_per_GPa": 7.4, "kinetic_energy_and_motion": "Se 56%, Ba 38%"}, {"frequency_cm-1": 114, "symmetry": "B2", "allowed_in": "Raman and infrared", "gruneisen_parameter": 2.2, "slope_cm-1_per_GPa": 6.9, "kinetic_energy_and_motion": "Se 65%, Ba 33%"}, {"frequency_cm-1": 115, "symmetry": "A", "allowed_in": "Raman", "gruneisen_parameter": 0.9, "slope_cm-1_per_GPa": 2.8, "kinetic_energy_and_motion": "Se 100%"}, {"frequency_cm-1": 124, "symmetry": "B3", "allowed_in": "Raman and infrared", "gruneisen_parameter": 0.5, "slope_cm-1_per_GPa": 1.7, "kinetic_energy_and_motion": "Se 56%, Ge 24%, Ag 20%"}, {"frequency_cm-1": 135, "symmetry": "B1", "allowed_in": "Raman and infrared", "gruneisen_parameter": 0.8, "slope_cm-1_per_GPa": 2.9, "kinetic_energy_and_motion": "Se 93%"}, {"frequency_cm-1": 146, "symmetry": "A", "allowed_in": "Raman", "gruneisen_parameter": 0.3, "slope_cm-1_per_GPa": 1.1, "kinetic_energy_and_motion": "Se 100%"}, {"frequency_cm-1": 149, "symmetry": "B1", "allowed_in": "Raman and infrared", "gruneisen_parameter": 1.0, "slope_cm-1_per_GPa": 4.2, "kinetic_energy_and_motion": "Se 79%"}, {"frequency_cm-1": 187, "symmetry": "B3", "allowed_in": "Raman and infrared", "gruneisen_parameter": -0.13, "slope_cm-1_per_GPa": -0.7, "kinetic_energy_and_motion": "Se 53%, Ag 47%"}, {"frequency_cm-1": 193, "symmetry": "B2", "allowed_in": "Raman and infrared", "gruneisen_parameter": -0.07, "slope_cm-1_per_GPa": -0.4, "kinetic_energy_and_motion": "Se 52%, Ag 43%"}, {"frequency_cm-1": 206, "symmetry": "A", "allowed_in": "Raman", "gruneisen_parameter": 0.67, "slope_cm-1_per_GPa": 3.7, "kinetic_energy_and_motion": "Se 100%"}, {"frequency_cm-1": 272, "symmetry": "B1", "allowed_in": "Raman and infrared", "gruneisen_parameter": 0.52, "slope_cm-1_per_GPa": 3.8, "kinetic_energy_and_motion": "Ge 59%, Se 41%; stretches Ge–Se"}, {"frequency_cm-1": 273, "symmetry": "B3", "allowed_in": "Raman and infrared", "gruneisen_parameter": 0.73, "slope_cm-1_per_GPa": 5.3, "kinetic_energy_and_motion": "Ge 56%, Se 44%; stretches Ge–Se"}, {"frequency_cm-1": 279, "symmetry": "B2", "allowed_in": "Raman and infrared", "gruneisen_parameter": 0.7, "slope_cm-1_per_GPa": 5.2, "kinetic_energy_and_motion": "Ge 58%, Se 42%; stretches Ge–Se"}], "bulk_modulus_GPa": 37, "percent_change_of_axes_for_1_percent_of_volume": {"a": -0.01, "b": 0.49, "c": 0.52}}, "structure": {"cell": {"a": 7.05, "b": 7.276, "c": 8.221}, "sites": [["Ag", "4i", 0, 0, 0.3148], ["Ba", "2b", 0.5, 0, 0], ["Ge", "2d", 0, 0.5, 0], ["Se", "8k", 0.1927, 0.3081, 0.8377]], "relaxed_in": "r²SCAN+rVV10", "starting_structure": "a measured one from the Crystallography Open Database"}, "ground_state": {"method": "r²SCAN+rVV10", "program": "dft", "energy_above_hull_meV_per_atom": 0, "magnetic_order": "none"}, "notes_on_the_results": {"notes": ["A separate calculation of its harmonic spectrum, by frozen waves, found no imaginary mode at its own wavevectors."]}, "run_times": {"this_property": ["r²SCAN+rVV10 relaxation in a fixed cell, 6 runs (8 atoms, 192 k-points): from 8 s (1 step) to 20 s (5 steps) on 16 vCPUs (AMD EPYC), summing to 83 s.", "r²SCAN+rVV10 finite-difference Γ-point phonons with their ground state, 4 runs (8 atoms): from 67 s (192 k-points) to 12 min (9×9×9 k-mesh) on 16 vCPUs, summing to 30 min.", "Together these used 8.3 vCPU-hours."]}}